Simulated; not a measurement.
{"formula": "CoFeAlO4", "space_group": "P4_122", "property": "band gap and magnetic moments under pressure", "method": {"name": "r²SCAN+U (U = 2.3 eV on Co and 2.5 eV on Fe), from cells of slightly less and more volume with the shape and atoms relaxed, at 0 K", "program": "dft", "known_error": "In our tests of r²SCAN on nine mostly stiff crystals without moments, the gap's dE/d ln V was on average 1.0 eV from the measured one and its dE/dP 7 meV per GPa, though a soft crystal's error per GPa can be many times that, and those tests say nothing of a magnet's slopes."}, "notes": ["The remaining notes are on the crystal's structure and ground state.", "In our tests on oxides, the gap in r²SCAN with a U missed measured ones by 0.5 eV on average, and was about as often too wide as too narrow.", "r²SCAN+U can choose the wrong magnetic order, or give one to a crystal that really has none."], "values": {"gap_slope_with_pressure_meV_per_GPa": -12.8, "gap_slope_with_log_volume_eV": 2.52, "least_direct_gap_slope_with_log_volume_eV": 1.39, "log_moment_slope_with_log_volume": 0.13, "hydrostatic_bulk_modulus_GPa": 197}, "structure": {"cell": {"a": 5.865, "c": 8.25}, "sites": [["Co", "4c", 0.2509, 0.2509, 0.375], ["Fe", "4a", 0, 0.2573, 0], ["Al", "4b", 0.5, 0.2576, 0], ["O", "8d", 0.032, 0.2622, 0.7546], ["O", "8d", 0.2622, 0.4801, 0.9812]], "relaxed_in": "r²SCAN+U (U = 2.3 eV on Co and 2.5 eV on Fe)", "starting_structure": "a calculated one from the Open Quantum Materials Database"}, "ground_state": {"method": "r²SCAN+U", "program": "dft", "energy_above_hull_meV_per_atom": 11, "band_gap_eV": 1.74, "magnetic_order": "ferrimagnetic"}, "notes_on_the_results": {"notes": ["With 2% less and more volume (steps of 0.02 in ln V), and the shape and atoms relaxed, in the same magnetic order, the pressure changes by +4.09 and −3.77 GPa, which is a bulk modulus of 197 GPa. Each 1% of volume changes a by 0.33% and c by 0.35%.", "The r²SCAN+U gap changes by −51 meV when squeezed and by +50 meV when stretched, so dE/d ln V is 2.52 eV and dE/dP is −12.8 meV per GPa.", "The least direct gap changes by −30 meV when squeezed and by +26 meV when stretched, so its dE/d ln V is 1.39 eV and its dE/dP is −7.1 meV per GPa.", "The integral of the spin density's size, which is 1.08 μB per atom, changes by −0.27% when squeezed and by +0.26% when stretched, so d ln m/d ln V is 0.13. The net moment doesn't change."]}, "run_times": {"this_property": ["r²SCAN+U relaxation in a fixed cell, 5 runs (28 atoms, 150 k-points, spin-polarised): from 28 s (2 steps) to 50 s (1 step) on 16 vCPUs, summing to 3.2 min.", "r²SCAN+U single point with band energies, 3 runs (28 atoms, 150 k-points, bands at 18 k-points, spin-polarised): 20 to 61 s each on 16 vCPUs, summing to 1.8 min.", "Together these used 80 vCPU-minutes."]}}